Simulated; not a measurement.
{"formula": "LaPdTl", "space_group": "P-62m", "property": "phonon spectrum", "method": {"name": "harmonic phonons by finite displacements in r²SCAN", "program": "The DFT code for the forces and phonopy 4.13 for the interpolation, with our own scripts for the force constants and sums", "known_error": "In our tests on crystals that r²SCAN makes metals without moments, the entropy at 298 K was typically 2% from the measured one and at worst 13% too low (13 crystals), the highest optical frequency at Γ, without any longitudinal shift, typically 4% and at worst 14% (14), and the zone's boundary wasn't tested."}, "notes": ["The force constants are from frozen waves at 6 distinct wavevectors, on a superlattice that is at least 15 Å across.", "The electrons are smeared by 0.15 eV, which weakens any anomaly that comes from the Fermi surface.", "The sums over the modes are given whether or not the crystal survives to each temperature, and leave out anharmonicity, thermal expansion and the electrons' part.", "The k-points can move a metal's low modes far: in our tests a denser mesh raised one by half in one metal, and made a large imaginary one real in another.", "An instability that the Fermi surface causes between the calculated wavevectors could be missed, as could a weak one to a uniform strain.", "The Debye temperature is that of a Debye spectrum with the same mean frequency, and can lie far from the usual one, which rests on the sound waves.", "The dispersion's lines are in the reciprocal axes of the conventional cell, and run from Γ up to the wave that doubles the primitive cell. A point with * is interpolated, which is least sure for the lowest branches, and can make a real mode imaginary.", "The vibrations are calculated without spin–orbit coupling, which can shift them with such heavy atoms."], "values": {"has_imaginary_modes": false, "highest_frequency_cm-1": 142, "optical_frequencies_at_gamma_cm-1": [57, 57, 63, 66, 68, 68, 72, 79, 79, 84, 84, 84, 91, 91, 97, 97, 106, 110, 110, 117, 117, 122, 130, 130], "frequencies_at_zone_boundary_cm-1": {"M": [32, 38, 41, 48, 51, 60, 62, 65, 76, 77, 78, 79, 80, 85, 88, 92, 95, 96, 99, 99, 102, 110, 112, 119, 120, 124, 129], "A": [35, 35, 58, 60, 60, 65, 66, 66, 71, 71, 77, 78, 85, 88, 88, 90, 90, 92, 92, 92, 101, 117, 123, 123, 123, 123, 140], "L": [38, 41, 51, 55, 58, 63, 63, 67, 69, 70, 71, 73, 86, 87, 88, 92, 94, 96, 98, 102, 107, 112, 115, 119, 120, 127, 142]}, "dispersion_cm-1": {"(ζ, 0, 0)": {"ζ = 0": [0, 0, 0, 58, 58, 63, 66, 68, 68, 72, 79, 79, 84, 84, 84, 91, 91, 97, 97, 106, 110, 110, 117, 117, 122, 130, 130], "ζ = 1/4*": [19, 23, 39, 49, 55, 61, 62, 65, 73, 73, 78, 79, 80, 85, 91, 92, 93, 96, 97, 104, 104, 105, 118, 119, 122, 125, 130], "ζ = 1/2": [32, 38, 41, 48, 51, 60, 62, 65, 76, 77, 78, 79, 80, 85, 88, 92, 95, 96, 99, 99, 102, 110, 112, 119, 120, 124, 129]}, "(ζ, ζ, 0)": {"ζ = 0": [0, 0, 0, 58, 58, 63, 66, 68, 68, 72, 79, 79, 84, 84, 84, 91, 91, 97, 97, 106, 110, 110, 117, 117, 122, 130, 130], "ζ = 1/3*": [38, 38, 45, 45, 53, 53, 65, 65, 75, 77, 77, 80, 84, 86, 86, 92, 92, 97, 100, 100, 105, 108, 108, 115, 123, 123, 129], "ζ = 1/2": [32, 38, 41, 48, 51, 60, 62, 65, 76, 77, 78, 79, 80, 85, 88, 92, 95, 96, 99, 99, 102, 110, 112, 119, 120, 124, 129]}, "(0, 0, ζ)": {"ζ = 0": [0, 0, 0, 58, 58, 63, 66, 68, 68, 72, 79, 79, 84, 84, 84, 91, 91, 97, 97, 106, 110, 110, 117, 117, 122, 130, 130], "ζ = 1/4": [38, 38, 49, 50, 50, 64, 64, 64, 65, 79, 79, 80, 81, 88, 88, 90, 90, 100, 100, 105, 113, 113, 114, 117, 120, 120, 136], "ζ = 1/2": [35, 35, 58, 60, 60, 65, 66, 66, 71, 71, 77, 78, 85, 88, 88, 90, 90, 92, 92, 92, 101, 117, 123, 123, 123, 123, 140]}}, "density_of_states": {"bin_width_cm-1": 10, "percent_of_modes": [0, 0, 1, 4, 7, 8, 10, 14, 10, 16, 9, 11, 7, 2, 1]}, "mean_frequency_cm-1": 85, "mean_frequency_by_element_cm-1": {"La": 91, "Pd": 89, "Tl": 74}, "debye_temperature_of_the_mean_frequency_K": 163, "widest_gap_cm-1": 0, "zero_point_energy_meV_per_atom": 15.8, "vibrational_free_energy_meV_per_atom": {"50 K": 14, "100 K": 5, "200 K": -28, "298 K": -73, "600 K": -256, "1000 K": -560}, "vibrational_entropy_J_per_K_mol_atoms": {"50 K": 9.9, "100 K": 23.1, "200 K": 39.2, "298 K": 49.0, "600 K": 66.3, "1000 K": 79.0}, "isochoric_heat_capacity_J_per_K_mol_atoms": {"50 K": 15.5, "100 K": 21.9, "200 K": 24.1, "298 K": 24.6, "600 K": 24.8, "1000 K": 24.9}, "isochoric_specific_heat_at_298_K_J_per_g_K": 0.164, "mean_on_site_force_constant_N_per_m": {"La": 74, "Pd": 53, "Tl": 76}, "rms_displacement_along_one_axis_at_298_K_Å": {"La": 0.1, "Pd": 0.112, "Tl": 0.104}, "rms_displacement_along_one_axis_at_0_K_Å": {"La": 0.039, "Pd": 0.044, "Tl": 0.036}, "rms_displacement_by_axis_at_298_K_Å": {"La": {"c": 0.094, "perpendicular to c": 0.103}, "Pd": {"c": 0.111, "perpendicular to c": 0.113}, "Tl": {"c": 0.112, "perpendicular to c": 0.1}}}, "structure": {"cell": {"a": 7.977, "c": 4.021}, "sites": [["La", "3f", 0.409, 0, 0], ["Pd", "1a", 0, 0, 0], ["Pd", "2d", "1/3", "2/3", 0.5], ["Tl", "3g", 0.7428, 0, 0.5]], "relaxed_in": "r²SCAN", "starting_structure": "a measured one from the Crystallography Open Database"}, "ground_state": {"method": "r²SCAN", "program": "dft", "energy_above_hull_meV_per_atom": 0, "magnetic_order": "none"}, "notes_on_the_results": {"notes": ["The zone's boundary is listed only where a wave doubles the cell. The softest mode there has 50% of its kinetic energy on Tl, 30% on La and 19% on Pd, and moves the atoms mostly perpendicular to c.", "The spectrum has no gap wider than 6 cm⁻¹."]}, "run_times": {"this_property": ["r²SCAN single point (9 atoms, 576 k-points): 47 s on 4 vCPUs (Intel Xeon).", "r²SCAN single point, 39 runs: from 55 s (9 atoms, 576 k-points) to 9.2 min (36 atoms, 144 k-points) on 16 vCPUs (Intel Xeon), summing to 2.4 h.", "phonopy, phonon spectrum and thermal properties from given force constants (9 atoms): 2 s on 4 vCPUs (Intel Xeon).", "phonopy, phonon density of states from given force constants (9 atoms): 2 s on 4 vCPUs (Intel Xeon).", "phonopy, phonon dispersion from given force constants (9 atoms): 3 s on 4 vCPUs (Intel Xeon).", "Together these used 39 vCPU-hours."]}}